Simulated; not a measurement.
{"formula": "NaInO2", "space_group": "R-3m", "property": "relaxed structure and ground state", "method": {"name": "r²SCAN0", "program": "dft", "in_general": "The crystal is relaxed with density functional theory in a plane-wave PAW code, using r²SCAN0, a hybrid of r²SCAN with a quarter of exact exchange, with spin. DFT starts from a learned potential's guess (PET-MAD or PET-OMat) where that lies near the starting structure, and from the starting structure too where the guess goes far. A few collinear magnetic orders are tried wherever a moment survives, and the relaxation keeps the starting symmetry unless such an order lowers it. All this is at 0 K, for perfectly ordered crystals, without zero-point energy, spin–orbit coupling, a Hubbard U or long-range dispersion forces. Here r²SCAN relaxes each crystal first and searches its magnetic orders. r²SCAN0 then relaxes it again on a coarser k-mesh, and its energy is corrected to the usual mesh by the change that r²SCAN shows between the two. In HSE06, where we tested it, that leaves an error of about 2 meV per atom in an insulator, and up to 20 in a metal. Where both functionals give a crystal no moments and a gap of over 0.15 eV, and r²SCAN shows that the coarser mesh displaces its structure, that is corrected in the same way.", "caveats": ["Here k is in the reciprocal axes of the conventional cell. r²SCAN0 is meant for wide gaps. In our tests, those that it put under 5 eV were 0.8 eV too wide on average."]}, "structure": {"cell": {"a": 3.216, "c": 16.205}, "sites": [["Na", "3a", 0, 0, 0], ["In", "3b", 0, 0, 0.5], ["O", "6c", 0, 0, 0.2375]], "relaxed_in": "r²SCAN0", "starting_structure": "a calculated one from the Materials Project", "before_relaxation": {"space_group": "R-3m", "cell": {"a": 3.246, "c": 16.278}, "sites": [["Na", "3a", 0, 0, 0], ["In", "3b", 0, 0, 0.5], ["O", "6c", 0, 0, 0.2384]]}}, "values": {"volume_Å3_per_atom": 12.1, "density_g_per_cm3": 5.83, "formation_energy_eV_per_atom": -1.877, "band_gap_eV": 4.85, "least_direct_gap_eV": 4.94, "magnetic_order": "none"}, "notes_on_the_results": {"notes": ["Relaxed NaInO₂: space group R-3m, 4 atoms in the primitive cell, 12.10 Å³ per atom, 5.83 g/cm³", "Neighbours: Na has 6 O at 2.42 Å [NaO₆ octahedron, angles 83 to 97°]. In has 6 O at 2.18 Å [InO₆ octahedron, angles 85 to 95°]. O has 3 In at 2.18 Å and 3 Na at 2.42 Å. The shortest Na–Na distance is 3.22 Å, In–In 3.22 Å and Na–In 3.28 Å.", "Formation energy: −1.877 eV per atom, from bcc Na (space group Im-3m), tetragonal In (space group I4/mmm) and O₂ molecules.", "Magnetism: no moments.", "r²SCAN had relaxed the crystal to 12.37 Å³ per atom.", "Band gap (r²SCAN0): 4.85 eV, indirect, from the zone-boundary point k = (0, 0, 1.5) to Γ. The least direct gap is 4.94 eV, at Γ. On this structure r²SCAN's gap is 2.83 eV, and its least direct gap is 2.90 eV. Here k is in the reciprocal axes of the conventional cell. r²SCAN0 is meant for wide gaps. In our tests, those that it put under 5 eV were 0.8 eV too wide on average."]}, "run_times": {"this_calculation": ["r²SCAN single point, 4 runs (4 atoms): from 3 s (864 k-points) to 12 s (196 k-points, spin-polarised) on 4 vCPUs (AMD EPYC), summing to 22 s.", "r²SCAN relaxation (4 atoms, 196 k-points, 5 steps): 6 s on 4 vCPUs (Intel Xeon Platinum 8259CL).", "r²SCAN0 relaxation (4 atoms, 108 k-points, 7 steps): 11 s on 16 vCPUs (AMD EPYC).", "r²SCAN single point with band energies, 2 runs (4 atoms, 196 k-points): 3 s (bands at 18 k-points) and 4 s (bands at 150 k-points) on 4 vCPUs (AMD EPYC).", "r²SCAN0 single point with band energies (4 atoms, 196 k-points, bands at 1 k-point): 7 s on 16 vCPUs (AMD EPYC).", "Together these used 7.1 vCPU-minutes."]}}